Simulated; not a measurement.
{"formula": "Sr2AgSbO6", "space_group": "P2_1/c", "property": "spin–orbit splittings at the band edges", "method": {"name": "r²SCAN with spin–orbit coupling", "program": "dft", "known_error": "In our tests on 11 semiconductors with no atom heavier than tellurium, r²SCAN's split-off energies were typically 5% under the measured ones (in Carrier and Wei, arXiv:cond-mat/0403409), while its gaps are usually too narrow, and its spin splittings have had only one test against measurement (Sakano et al., arXiv:1205.3005)."}, "notes": ["The bands, and so the gap, were made self-consistent with spin–orbit coupling, with no atom moved.", "The crystal has an inversion, which with time reversal keeps every level twofold, so no band's spins are split.", "Coordinates of k are in the reciprocal axes of the conventional cell.", "The remaining notes are on the crystal's structure and ground state.", "In our tests on oxides and fluorides of Cu or Ag that is beyond divalent, the gap in r²SCAN was typically 45 to 65% narrower than HSE06's, which may itself be too wide."], "values": {"r²SCAN_gap_without_the_coupling_eV": 1.45, "r²SCAN_gap_with_the_coupling_eV": 1.45, "valence_top_at": "Γ", "conduction_bottom_at": "near k = (0, 0.48, 0)", "valence_spin_splitting_meV": 0, "valence_spin_splitting_coefficient_α_eV_Å": 0, "conduction_spin_splitting_meV": 0, "conduction_spin_splitting_coefficient_α_eV_Å": 0}, "structure": {"cell": {"a": 5.26, "b": 5.475, "c": 10.874, "beta": 115.37}, "sites": [["Ag", "2a", 0, 0, 0], ["Sr", "4e", 0.2836, 0.0154, 0.7586], ["Sb", "2d", 0.5, 0, 0.5], ["O", "4e", 0.2238, 0.0053, 0.3114], ["O", "4e", 0.2971, 0.7414, 0.0672], ["O", "4e", 0.3227, 0.2351, 0.067]], "relaxed_in": "r²SCAN", "starting_structure": "a calculated one from the Alexandria database"}, "ground_state": {"method": "r²SCAN", "program": "dft", "energy_above_hull_meV_per_atom": 46, "magnetic_order": "none"}, "notes_on_the_results": {"notes": ["Without the coupling, neither edge is a threefold level that lies clear of the other bands, so no split-off energy is given."]}, "run_times": {"this_property": ["r²SCAN+SOC single point with band energies (20 atoms, 36 k-points, with a search for the band edges over many further k-points): 13 s on 16 vCPUs (AMD EPYC)."]}}